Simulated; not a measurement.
{"formula": "AgSeCl4", "space_group": "C2/c", "property": "relaxed structure and formation energy", "method": {"name": "r²SCAN+rVV10", "program": "dft", "known_error": "On layered crystals in our tests, it missed measured formation enthalpies by 0.08 eV per atom and volumes by 1.9% on average. Its competing phases and elements may have used any of our builds. Put on one zero, their energies agreed within 0.13 meV per atom in nine of ten, but about one magnetic run in fifty ended in another state."}, "notes": ["The hull is built from a list of measured and predicted phases of these elements, in the same method. Most of those were relaxed by a learned potential and then loosely by DFT, which in a few left the potential's cell as it was.", "In our tests the cohesive energies of 22 transition metals missed by 0.4 eV per atom on average, and a compound carries its elements' errors in proportion.", "A label such as Cl1 counts that element's sites, in the structure's order.", "The formation energy is relative to fcc Ag, trigonal Se and Cl₂ molecules.", "Our list of phases has no other structure of this formula, so none was compared.", "r²SCAN+rVV10 can choose the wrong magnetic order, or give one to a crystal that really has none."], "caution": "Some of these results are doubtful; see the notes after them.", "values": {"formation_energy_eV_per_atom": -0.469, "energy_above_hull_meV_per_atom": 83, "cohesive_energy_eV_per_atom": 2.32, "band_gap_eV": 0.16, "gap_is_direct": false, "least_direct_gap_eV": 0.5, "density_g_per_cm3": 3.63, "volume_Å3_per_atom": 25.05, "magnetic_order": "antiferromagnetic", "kind_of_order_is_decided_in_this_method": true, "net_moment_μB_per_formula_unit": 0.0, "dimensions_of_bonding": 2, "is_polar": false, "nearest_neighbours_Å": {"Se–Cl": 2.28, "Ag–Cl": 2.65}, "neighbours": {"Ag": "6 Cl (2 at 2.65, 2 at 2.73 and 2 at 2.76 Å) [AgCl₆ octahedron, angles 78 to 103°]", "Se": "4 Cl (2 at 2.28 and 2 at 2.56 Å, the nearest two 93° apart)", "Cl1": "1 Se at 2.56 Å and 2 Ag at 2.65 and 2.73 Å", "Cl2": "1 Se at 2.28 Å and 1 Ag at 2.76 Å (Se–Cl–Ag 98°)"}, "lowest_mixture_of_other_formulas": [{"formula": "SeCl4", "space_group": "C2/c", "share_of_atoms": 0.583, "formation_energy_eV_per_atom": -0.523, "structure_is_from": "the Materials Project"}, {"formula": "AgCl", "space_group": "Fm-3m", "share_of_atoms": 0.333, "formation_energy_eV_per_atom": -0.673, "structure_is_from": "the Materials Project"}, {"formula": "Se3Cl2", "space_group": "P2_1/c", "share_of_atoms": 0.083, "formation_energy_eV_per_atom": -0.272, "structure_is_by_analogy": true}], "energy_above_that_mixture_meV_per_atom": 83}, "structure": {"cell": {"a": 7.62, "b": 13.808, "c": 6.717, "beta": 121.7}, "sites": [["Ag", "4e", 0, 0.1805, 0.25], ["Se", "4e", 0, 0.6686, 0.25], ["Cl", "8f", 0.2068, 0.1939, 0.7124], ["Cl", "8f", 0.217, 0.4446, 0.749]], "relaxed_in": "r²SCAN+rVV10", "before_relaxation": {"source": "a calculated one from the Alexandria database", "space_group": "C2/c", "cell": {"a": 7.725, "b": 15.226, "c": 6.828, "beta": 120.93}, "sites": [["Ag", "4e", 0, 0.1791, 0.25], ["Se", "4e", 0, 0.6758, 0.25], ["Cl", "8f", 0.2074, 0.2038, 0.7189], ["Cl", "8f", 0.2136, 0.4299, 0.7414]]}}, "notes_on_the_results": {"notes": ["DFT reaches this structure both by itself and after a learned potential has taken the relaxation's first steps. No distortion of lower symmetry was looked for, except any that an order of spins or orbitals brings, so the crystal may be unstable against one.", "Through its 6 Cl, Ag shares edges with 2 Ag and 2 Se, and corners with 2 Se. Through its 4 Cl, Se shares edges with 2 Ag, and corners with 2 Ag.", "The strongest bonds, judged by their lengths, form layers, and the shortest contact between those is Cl–Cl at 3.48 Å.", "The band gap is indirect, from a point near k = (0.47, 0.03, 0.01) to Γ. The least direct gap lies at a point near k = (0.42, 0.02, 0.01). Here k is in the reciprocal axes of the conventional cell.", "In r²SCAN+rVV10, a gap as narrow as this crystal's is often half the real one, or less."]}, "run_times": {"relaxation_and_ground_state": ["The learned potential PET-MAD, first guess at the structure, which DFT may not use (12 atoms): 22 s on 4 vCPUs (AMD EPYC).", "r²SCAN+rVV10 single point, 3 runs (12 atoms): from 11 s (60 k-points, light settings) to 21 s (36 k-points, spin-polarised) on 4 vCPUs (Intel Xeon), summing to 53 s.", "r²SCAN+rVV10 single point, 16 runs (spin-polarised, light settings): from 8 s (12 atoms, 63 k-points) to 50 s (24 atoms, 40 k-points) on 16 vCPUs (Intel Xeon), summing to 4.9 min.", "r²SCAN+rVV10 relaxation, 7 runs (12 atoms): from 7 s (48 k-points, 5 steps) to 71 s (60 k-points, spin-polarised, 9 steps) on 16 vCPUs, summing to 5.3 min.", "r²SCAN+rVV10 single point with band energies, 3 runs (12 atoms, 150 k-points, spin-polarised): from 31 s (bands at 17 k-points) to 80 s (bands at 147 k-points) on 16 vCPUs (Intel Xeon), summing to 2.8 min.", "Together these used 3.5 vCPU-hours."]}}